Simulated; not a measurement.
{"formula": "CaMg(CO3)2", "space_group": "R-3", "property": "point defect", "of": {"defect": "O vacancy"}, "method": {"name": "DD-RSH-CAM supercell at one k-point, with the atoms held where r²SCAN left them after a search in PBEsol, and corrected for its size", "program": "VASP 6.6.1, with our DFT code for the band gap and the permittivities, and pydefect 0.10.1 for the correction", "known_error": "Seven anion vacancies' levels were 0.2 eV from measured ones on average."}, "notes": ["Charges from +2 to −2 were calculated, in a supercell of 80 atoms whose images lie 9.6 Å apart. There, at one mean-value k-point, away from Γ, VASP relaxed nine defect structures with PBEsol, and then, with r²SCAN, the best at each charge that the defect held. A relaxation stops, often at its first step in the second functional, once it is predicted to gain under 4 meV more in the first or 8 meV in the second, and that gain is counted. One that runs out of steps may have up to 50 meV left. The size correction (after Kumagai and Oba) uses a static permittivity of 6.4 to 8.0 by axis.", "The remaining notes are on the crystal's structure and ground state.", "The gap in r²SCAN is typically 20 to 30% too narrow, by our tests."], "caution": "Some of these results are doubtful; see the notes after them.", "structure": {"cell": {"a": 4.81, "c": 15.937}, "sites": [["Ca", "3a", 0, 0, 0], ["Mg", "3b", 0, 0, 0.5], ["C", "6c", 0, 0, 0.2427], ["O", "18f", 0.0342, 0.2826, 0.2437]], "relaxed_in": "r²SCAN", "starting_structure": "a measured one from the Crystallography Open Database"}, "values": {"host_band_gap_eV": 10.23, "stable_charges": [2, 1, 0, -1, -2], "transition_levels": [{"charges": "+2/+1", "above_valence_band_eV": 4.23, "below_conduction_band_eV": 5.99}, {"charges": "+1/0", "above_valence_band_eV": 4.81, "below_conduction_band_eV": 5.42}, {"charges": "0/-1", "above_valence_band_eV": 8.09, "below_conduction_band_eV": 2.14}, {"charges": "-1/-2", "above_valence_band_eV": 9.5, "below_conduction_band_eV": 0.73}]}, "ground_state": {"method": "r²SCAN", "program": "our DFT code", "energy_above_hull_meV_per_atom": 0, "magnetic_order": "none"}, "notes_on_the_results": {"notes": ["VASP then ran DD-RSH-CAM on five of the defect's structures and on the perfect cell, with the atoms held. Those are the states that were stable in r²SCAN or might become so, and the hybrid hasn't tested any other charge. The valence-band top is the perfect cell's highest level, moved by r²SCAN's step from its k-point to the true top, and the gap of 10.2 eV is DD-RSH-CAM's by our DFT code. DD-RSH-CAM's share of exact exchange falls from 100% at short range to 38% at long range, which is the inverse of the crystal's electronic permittivity, and is half way between at 0.3 Å.", "As the Fermi level rises through the gap, the defect's charge goes from +2 to +1, then 0, then −1, then −2. (+2/+1) lies 4.23 eV above the valence-band top and 5.99 eV below the conduction-band bottom. (+1/0) lies 4.81 eV above the valence-band top and 5.42 eV below the conduction-band bottom. (0/−1) lies 8.09 eV above the valence-band top and 2.14 eV below the conduction-band bottom. (−1/−2) lies 9.50 eV above the valence-band top and 0.73 eV below the conduction-band bottom.", "Counting from the valence-band top, the study from r²SCAN's energies, in HSE06's gap of 7.2 eV, has (+2/+1) at 2.27 eV; (+1/0) at 2.72 eV; (0/−1) at 5.86 eV; (−1/−2) at 7.11 eV. That puts (+2/+1) 4.94 eV, (+1/0) 4.50 eV, (0/−1) 1.35 eV and (−1/−2) 0.10 eV below HSE06's conduction-band bottom.", "At a charge of +2, its nearest C (at first 1.28 Å away) moves about 0.55 Å outwards. At a charge of +1, with one unpaired electron and 95% of the atoms' spin on one C and two O, its nearest C (at first 1.28 Å away) moves about 0.1 Å outwards. At a charge of 0, its nearest C (at first 1.28 Å away) moves about 0.25 Å inwards. At a charge of −1, with one unpaired electron and 67% of the atoms' spin on one C, its nearest C (at first 1.28 Å away) moves about 0.4 Å inwards. At a charge of −2, its nearest C (at first 1.28 Å away) moves about 0.4 Å inwards.", "At a charge of 0, DD-RSH-CAM leaves a force of 1.4 eV/Å, net of any in the perfect cell, on an atom, so that state might gain up to some tenths of an eV by relaxing.", "In the study in r²SCAN, the last electron at a charge of −1 and −2 is bound hardly more deeply, if at all, than one that traps itself in the perfect crystal, which gains 1.54 eV with its self-interaction avoided. So it may belong or pass to the host, and those charges may not be stable. In our tests on nine oxides of Zn, Cd or main-group metals, DD-RSH-CAM's gap was always wider than the measured one, by 0.7 eV on average. So this gap may be too wide, and levels may lie nearer one edge or both than is given."]}, "run_times": {"this_property": ["Our DFT code, r²SCAN DFPT permittivity and Born charges with their ground state (10 atoms, 98 k-points, further k-points of its own for the field's response): 5 s on 16 vCPUs (AMD EPYC).", "Our DFT code, RPA@r²SCAN dielectric matrix at one q-point with its ground state (10 atoms, 4 k-points, 955 empty bands, 150 eV screening cutoff): 6 s on 16 vCPUs (AMD EPYC).", "Our DFT code, DD-RSH-CAM single point (10 atoms, 4×4×4 k-mesh): 16 s on 16 vCPUs (AMD EPYC).", "Our DFT code, DD-RSH-CAM's screened stand-in single point with band energies (10 atoms, 4×4×4 k-mesh, bands at 3 k-points): 24 s on 16 vCPUs (AMD EPYC).", "Our DFT code, r²SCAN single point (10 atoms, 98 k-points): 5 s on 4 vCPUs (AMD EPYC).", "Our DFT code, HSE06 single point with band energies (10 atoms, 4×4×4 k-mesh, bands at 3 k-points): 19 s on 16 vCPUs (AMD EPYC).", "Our DFT code, r²SCAN single point with band energies (10 atoms, 196 k-points, bands at 4 k-points): 6 s on 4 vCPUs (AMD EPYC).", "Our DFT code, r²SCAN DFPT Γ-point phonons, permittivity and Born charges with their ground state (10 atoms, 98 k-points, further k-points of its own for the field's response): 12 s on 16 vCPUs (AMD EPYC).", "pydefect, finite-size charge corrections, 16 runs: 2 to 4 s each on 4 vCPUs, summing to 36 s.", "Its runs, timed or not, include those on the perfect crystal, and the semilocal search for the defect's structures."]}}